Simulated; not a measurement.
{"property": "capture of carriers at a defect's level", "host": "Hf₀.₅Zr₀.₅O₂ in hafnia's polar orthorhombic form, with Hf and Zr in alternate (001) planes", "formula": "HfZrO4", "space_group": "Pc", "defect": "La on a site of Zr next to a vacancy of O", "symbol": "La_Zr–v_O", "level": "(0/-1)", "lies_on": "site 1 of O's 4 kinds (1 Hf and 2 Zr at a mean 2.11 Å in the crystal)", "series": ["Capture at the levels of La_Zr–v_O in Hf₀.₅Zr₀.₅O₂ in hafnia's polar orthorhombic form, with Hf and Zr in alternate (001) planes", "Capture at the (0/-1) level of La_Zr in Hf₀.₅Zr₀.₅O₂ in hafnia's polar orthorhombic form, with Hf and Zr in alternate (001) planes, alone and with a neighbouring defect", "Capture at the (0/-1) level of v_O in Hf₀.₅Zr₀.₅O₂ in hafnia's polar orthorhombic form, with Hf and Zr in alternate (001) planes, alone and with a neighbouring defect"], "method": "Every value is calculated by DFT, and not measured, in our plane-wave PAW DFT code. Each is under its method's name: the screened hybrid HSE06; DD-r²SCAN, which is r²SCAN with a share of 1/ε∞ = 0.205 of unscreened exact exchange; the middle-range hybrid HISS; or plain r²SCAN, whose gap is too narrow. The cell has 144 sites, on r²SCAN's lattice, with one mean-value k-point and smooth cutoffs centred on 510 eV (HSE06 and HISS) and 540 eV (DD-r²SCAN and r²SCAN). Each charge's start came from a search of many sites, shapes and spins in r²SCAN and HSE06, on an earlier build. HSE06 relaxed those starts. To find two states that a downhill path joins, one charge's structure is then given the other charge and relaxed. Each method relaxed both states at those spins, and followed each along the line through the minima, with closed shells kept unpolarised. Lower electronic states were searched for at both minima's structures, and not at the other points. The points take a looser SCF tolerance than the default, which moved a test's energy by under 0.2 meV. Where the carrier leaves its orbital on the defect, the difference of the two curves is extended as a straight line. Levels have Kumagai and Oba's correction (Phys. Rev. B 89, 195205), and count from that method's own band edges. The ions beyond the cell are added, as a second vibration that a point charge displaces, to the relaxation energies, Huang–Rhys factors, light, barriers and cross-sections. Cross-sections follow Alkauskas, Yan and Van de Walle (Phys. Rev. B 90, 075202), on each method's anharmonic curves. All take HSE06's electron–phonon coupling with the bands within 26 meV of the edge, uncorrected for the cell's charge, and a point charge's Sommerfeld factor at HSE06's harmonic mean mass. That analysis is by our own code. There is no spin–orbit coupling, dispersion term, vibrational entropy or narrowing of the gap by vibrations.", "lab_check": {"result": "This kind missed most of the marks that were set before it was compared with measurements. Only its levels passed. The figures are HSE06's, mostly for Si, Ge and GaN, and no gate oxide or silicon nitride was checked.", "levels": "Passed in HSE06 and DD-r²SCAN, and missed in the other two. 55 of 57 were found, and missed by 0.13 eV on average (10% of the gap), and by up to 0.67. DD-r²SCAN's missed by 0.13, HISS's by 0.18 and r²SCAN's by 0.28. Differences within a host missed by 0.14 eV, which is 90% of their mean size, though those over 0.2 eV had the right sign in 93% of pairs. The only three in oxides (Ga₂O₃ and ZnO) were all about 0.4 eV too shallow (34 to 71% of their depth). HSE06's gaps of GaN and AlN are 8% too narrow, and the other hybrids' 5 to 16% too wide. Oxides' gaps may be further off.", "relaxation_energies": "Missed. 20 were too large by 0.17 eV on average (53% of the measured mean), as an offset and not a factor, and the other hybrids' were larger still. In GaN about 0.07 eV of that comes from how the measured ones are defined. Changes within a host were good to 28%, and those over 0.1 eV had the right sign in 96% of pairs. Ten phonon energies were 37% too low, largely as they leave out the ions beyond the cell.", "light": "Missed. All 16 energies were too low, by 0.45 eV on average (17%; DD-r²SCAN's missed by 12% and HISS's by 11%) and by up to 1.3 in ZnO, though changes over 0.2 eV within a host all had the right sign. Ten widths in GaN were within 11% on average, but their order was unreliable.", "cross_sections": "Missed badly. 30 of 44 got a value. The 16 that release under three times their relaxation energy were off by a median factor of 10, and by up to 10⁵. The other 14 were off by a median factor of about 6,000, and by up to 10¹⁰ or more, nearly all too low, as were all 7 at attractive centres.", "barriers": "Missed. The cross-sections' own had a value for only 11, which missed by 0.02 eV on average, or as much as their size. Of the 16 classical barriers on the curves, 8 were under 0.1 eV, and the rest were 0.12 to 2.3 eV. So a high barrier or a small cross-section here doesn't show that the real capture is slow."}, "known_error": "A random sample, of 69 levels of 25 defects, was repeated in HSE06 in a cell about twice as large, at one k-point. In gaps over 2 eV the levels moved by 0.3% of the gap on average, the relaxation energies by 1.5% of their mean and the barriers by 5% of theirs. In narrower gaps those were 1.3%, 7% and 27%, the last mostly in a few cases. Cross-sections typically moved under twofold, but at worst by over 10⁵ (in Ge). By the later, fuller set of those repeats, about one in nine distances between the minima, and one in seven Huang–Rhys factors, moved by 10% or more. Searching 26 crossings in all coordinates changed their barriers by about 20% of their mean, and lowered 5 by over 0.1 eV. In a small cell, VASP's HSE06 repeated 172 sums of the two relaxation energies to 0.3% of their mean in the wider gaps, and to 0.5% in the narrower. In one more it ended in another electronic state, and was 55% higher. A barrier that rests on an extended curve is rough. Searching 61 defects again, with three times the random moves, found a lower state at 7 of their 183 stable charges (4%).", "definitions": "Q is the mass-weighted distance along the straight line from the higher charge's minimum (x = 0) to the lower's (x = 1). A charge's relaxation energy is its energy at the other's structure above its own minimum. Its phonon energy is from the cell's curvature along Q about that minimum, and its Huang–Rhys factor counts the phonons in its relaxation. A barrier on the curves is the least classical energy at which the two states meet, with the carrier at its band's edge. Tunnelling or a crossing off the line can make a real activation energy far lower, and a repulsive centre's field adds to it. Marcus's is (released − λ)²/4λ, for the mean relaxation energy λ, where the two are within twofold. A capture is inverted if it releases more than the final charge's relaxation energy. Light's energies are vertical ones, between the level and that band's edge. They're given where they lie in the gap and both charges keep the carrier on the defect, and don't show that it glows. A width is at half height, for a Gaussian. It takes one vibration along the line for all those in the cell, and so is narrower than they would give wherever soft and stiff ones both take part. A cross-section is for direct capture by many phonons alone, into one final structure, and is the coefficient over √(3kT/m), with the density-of-states mass. It leaves out capture through excited or hydrogen-like states, other vibrations, Auger capture and light, so a real one can be far larger. The carrier is taken to be in its band, though many oxides trap holes by themselves. A host's atom between the sites, with an empty site beside it, has sometimes just swung aside by about 1 Å, with its bonds whole. A small v is a vacancy.", "notes_with_values_in_HSE06_unless_they_name_another_method": ["In this host HSE06 traps a hole with no defect, about 0.35 eV from its band's edge. So a defect binds one only by as much as its level is deeper than that."], "band_gap_eV": {"HSE06": 5.62, "DD-r²SCAN": 6.33, "HISS": 6.49, "r²SCAN": 4.47}, "level_above_valence_band_eV": {"HSE06": 4.56, "DD-r²SCAN": 5.0, "HISS": 5.23, "r²SCAN": 3.8}, "distance_between_the_minima_u½Å": {"HSE06": 2.13, "DD-r²SCAN": 2.13, "HISS": 2.2, "r²SCAN": 1.99}, "longest_move_of_an_atom_Å": {"HSE06": 0.13, "DD-r²SCAN": 0.13, "HISS": 0.13, "r²SCAN": 0.12}, "part_of_each_relaxation_energy_from_ions_beyond_the_cell_eV": 0.29, "states": [{"charge": 0, "net_spin_μB": 1, "structure_in_HSE06": "One La lies on a 7-fold site of Zr, with 7 O at 2.30 to 2.81 Å. A 3-fold site of O is empty, 1.83 Å from the La.", "relaxation_energy_eV": {"HSE06": 0.85, "DD-r²SCAN": 0.87, "HISS": 0.92, "r²SCAN": 0.78}, "phonon_energy_meV": {"HSE06": 32, "DD-r²SCAN": 33, "HISS": 33, "r²SCAN": 32}, "Huang_Rhys_factor": {"HSE06": 21.0, "DD-r²SCAN": 21.0, "HISS": 22.0, "r²SCAN": 19.0}}, {"charge": -1, "net_spin_μB": 0, "structure_in_HSE06": "One La lies on a 7-fold site of Zr, with 7 O at 2.31 to 2.84 Å. A 3-fold site of O is empty, 1.81 Å from the La.", "relaxation_energy_eV": {"HSE06": 0.8, "DD-r²SCAN": 0.82, "HISS": 0.87, "r²SCAN": 0.71}, "phonon_energy_meV": {"HSE06": 31, "DD-r²SCAN": 32, "HISS": 32, "r²SCAN": 31}, "Huang_Rhys_factor": {"HSE06": 20.0, "DD-r²SCAN": 20.0, "HISS": 22.0, "r²SCAN": 17.0}}], "electron_capture": {"reaction": "La_Zr–v_O(0) + e⁻ → La_Zr–v_O(-1)", "centre": "neutral", "energy_released_eV": {"HSE06": 1.06, "DD-r²SCAN": 1.33, "HISS": 1.26, "r²SCAN": 0.67}, "barrier_on_the_curves_eV": {"HSE06": 0.02, "DD-r²SCAN": 0.09, "HISS": 0.05, "r²SCAN": 0.0}, "Marcus's_barrier_eV": {"HSE06": 0.02, "DD-r²SCAN": 0.07, "HISS": 0.04, "r²SCAN": 0.0}, "emitted_light_eV": {"HSE06": 0.26, "DD-r²SCAN": 0.51, "HISS": 0.39}, "absorbed_light_that_frees_the_carrier_eV": {"HSE06": 1.91, "DD-r²SCAN": 2.2, "HISS": 2.18, "r²SCAN": 1.44}, "direct_multiphonon_cross_section_at_300_K_cm²": {"HSE06": 2e-15, "DD-r²SCAN": 4.2e-16, "HISS": 1.1e-15, "r²SCAN": 2.8e-15}, "its_range_among_the_hybrids_in_decades": 0.7, "in_HSE06": {"coupling_eV_per_u½Å": 0.015, "coupling_taken_at": "La_Zr–v_O(-1)", "Sommerfeld_factor_at_300_K": 1.0, "coefficient_at_300_K_cm³_per_s": 1.7e-08, "cross_section_cm²": {"150 K": 2.5e-15, "450 K": 1.7e-15}, "its_activation_energy_near_300_K_eV": -0.01}}, "hole_capture": {"reaction": "La_Zr–v_O(-1) + h⁺ → La_Zr–v_O(0)", "centre": "attractive", "energy_released_eV": {"HSE06": 4.56, "DD-r²SCAN": 5.0, "HISS": 5.23, "r²SCAN": 3.8}, "barrier_on_the_curves_eV": {"HSE06": "over 2.5", "DD-r²SCAN": "over 2.5", "HISS": "over 2.5", "r²SCAN": "over 2.5"}, "Marcus's_barrier_eV": {"HSE06": "over 2.5", "DD-r²SCAN": "over 2.5", "HISS": "over 2.5", "r²SCAN": "over 2.5"}, "emitted_light_eV": {"HSE06": 3.71, "DD-r²SCAN": 4.13, "HISS": 4.31, "r²SCAN": 3.03}, "its_width_at_0_K_eV": {"HSE06": 0.48, "DD-r²SCAN": 0.49, "HISS": 0.5, "r²SCAN": 0.47}, "absorbed_light_that_frees_the_carrier_eV": {"HSE06": 5.36, "DD-r²SCAN": 5.82, "HISS": 6.1}, "doubts_on_the_cross_section": "In HSE06 the capture releases over three times its relaxation energy, where one vibration gives far too little, and other routes usually take over. The coupling along the line is very weak, as it is where symmetry forbids it, so other vibrations, or a band just past the edge, may carry the capture. An attractive centre often captures much faster through its hydrogen-like states.", "direct_multiphonon_cross_section_at_300_K_cm²": {"HSE06": "under 1e-24", "DD-r²SCAN": "under 1e-24", "HISS": "under 1e-24", "r²SCAN": "under 1e-24"}, "in_HSE06": {"coupling_eV_per_u½Å": 0.0, "coupling_taken_at": "La_Zr–v_O(0)", "Sommerfeld_factor_at_300_K": 9.0}}, "agreement_between_methods": {"the_level_lies": {"in the gap's upper half": "HSE06, DD-r²SCAN, HISS and r²SCAN"}, "the_lower_barrier_on_the_curves_is": {"the electron's": "HSE06, DD-r²SCAN, HISS and r²SCAN"}, "the_electron's_capture_is": {"inverted": "HSE06, DD-r²SCAN and HISS", "not inverted": "r²SCAN"}, "the_hole's_capture_is": {"inverted": "HSE06, DD-r²SCAN, HISS and r²SCAN"}, "range_of_λ_among_the_hybrids_as_percent_of_its_mean": 8}, "atoms_in_HSE06": {"orbital_that_takes_the_carrier": "By Löwdin's projections at x = 0.5 and one k-point, which can make like atoms differ, it has 27% on Hf1 (mostly d), 24% on Zr1 (mostly d) and 22% on La1 (mostly d), and 4% on the half of the atoms that is furthest from the defect.", "bonds_and_near_distances_that_change_most_Å_from_0_to_-1": ["Hf1–Zr1 3.580 → 3.383", "O11–Hf1 2.170 → 2.292", "Hf1–La1 3.708 → 3.605", "Zr1–La1 3.641 → 3.544", "Zr1–O12 2.051 → 2.147", "Zr2–O5 2.340 → 2.277", "Hf2–O5 2.160 → 2.106", "O10–Hf1 2.081 → 2.130", "Zr3–O8 2.271 → 2.226"], "shortest_distances_between_a_vacancy's_neighbours_Å": ["Hf–Zr 3.58 → 3.38 (3.42 in the perfect crystal)", "Zr–La 3.64 → 3.54 (3.76 in the perfect crystal)", "Hf–La 3.71 → 3.60 (3.72 in the perfect crystal)"], "columns": "atom | place at x = 0, in Å from the defect's middle | move to x = 1, in Å | moments at x = 0 and 1, in μB | Bader charges likewise", "nearest_atoms": ["La1 | -0.34 0.76 0.36 | 0.01 -0.01 -0.01 | 0.23 0.00 | 2.04 2.02", "Hf1 | -0.18 -1.83 -2.28 | 0.05 0.04 0.09 | 0.27 0.00 | 2.44 2.20", "Zr1 | 2.23 -1.82 0.38 | -0.09 0.03 -0.06 | 0.22 0.00 | 2.56 2.28", "O1 | 0.99 2.06 1.71 | 0.01 0.00 0.01 | 0.00 0.00 | -1.38 -1.38", "O2 | -2.35 -0.15 -0.45 | -0.02 0.01 0.00 | 0.01 0.00 | -1.36 -1.36", "O3 | -1.14 -0.14 2.40 | 0.00 0.01 0.01 | 0.00 0.00 | -1.37 -1.37", "O4 | 1.20 2.06 -0.99 | 0.01 0.01 0.01 | 0.00 0.00 | -1.38 -1.38", "O5 | 1.10 -3.02 -0.94 | 0.00 -0.13 -0.01 | 0.04 0.00 | -1.43 -1.41", "O6 | -1.62 2.38 -0.97 | 0.00 0.01 0.00 | 0.00 0.00 | -1.39 -1.39", "O7 | -1.77 2.32 1.70 | -0.01 0.01 0.01 | 0.01 0.00 | -1.38 -1.38", "O8 | 2.86 -0.06 -0.39 | 0.04 0.01 0.01 | 0.02 0.00 | -1.39 -1.39", "O9 | 1.45 -0.65 2.01 | 0.02 -0.01 0.04 | 0.02 0.00 | -1.41 -1.41", "Zr2 | -0.50 -4.10 0.37 | 0.00 0.02 -0.01 | 0.01 0.00 | 2.74 2.73", "O10 | 0.90 -3.15 -3.47 | 0.01 0.01 0.01 | 0.01 0.00 | -1.38 -1.39", "O11 | -1.75 -2.74 -3.46 | -0.01 -0.02 -0.01 | 0.01 0.00 | -1.39 -1.39", "O12 | 3.52 -2.77 1.65 | 0.00 0.00 -0.01 | 0.01 0.00 | -1.38 -1.39", "Hf2 | 2.49 -4.12 -2.18 | 0.00 -0.01 -0.02 | 0.01 0.00 | 2.78 2.77", "Zr3 | 4.76 0.94 0.35 | 0.00 0.00 0.00 | 0.00 0.00 | 2.74 2.73"]}, "curves_in_HSE06": {"columns": "x | Q in u½Å | the cell's energy in eV above its own minimum, of La_Zr–v_O(0) | of La_Zr–v_O(-1). Brackets mark a point that the curve leaves out, as one charge's electrons are changing their state there or before it, and a dash one that wasn't obtained.", "points": ["-2.12 | -4.53 | 2.433 | –", "-1.55 | -3.31 | 1.398 | (2.713)", "-1.02 | -2.18 | 0.602 | (1.907)", "-0.50 | -1.06 | 0.141 | 1.118", "0.00 | 0.00 | 0.000 | 0.515", "0.25 | 0.53 | 0.036 | 0.293", "0.50 | 1.07 | 0.142 | 0.132", "0.75 | 1.60 | 0.319 | 0.033", "1.00 | 2.13 | 0.566 | 0.000", "1.51 | 3.23 | 1.293 | 0.144", "2.05 | 4.37 | 2.356 | 0.606", "2.58 | 5.51 | 3.743 | 1.407", "3.13 | 6.69 | 5.515 | 2.608"]}, "host_crystal": {"primitive_cell_Å": ["0.0000 5.0511 0.0000", "-0.0077 0.0000 5.0781", "5.2654 0.0000 -0.0080"], "supercell_matrix": [[-2, 1, -1], [1, -2, -1], [-1, -2, 1]], "nearest_image_Å": 12.5, "means_over_directions_in_r²SCAN": {"optical_permittivity": 4.88, "static_permittivity": 23.6, "mean_longitudinal_optical_phonon_meV": 83}, "masses_of_one_band_and_valley_in_HSE06": {"electron": {"density_of_states": 1.8, "harmonic_mean": 1.8}, "hole": {"density_of_states": 2.5, "harmonic_mean": 1.7}}}, "run_times": ["HSE06 relaxation and search for lower electronic states in our DFT code, 3 runs (143 atoms): 35 to 41 s each on one H100.", "HSE06 in our DFT code: both charges' relaxations, the points of both curves, and the searches for lower electronic states (143 atoms): 230 s on one H100.", "HSE06 relaxation of the perfect supercell, and band edges in the primitive cell, in our DFT code (144 atoms): 24 s on one H200.", "HSE06 electron–phonon couplings with the band edges in our DFT code (143 atoms): 145 s on one H100.", "DD-r²SCAN in our DFT code: both charges' relaxations, the points of both curves, and the searches for lower electronic states (143 atoms): 339 s on one H100.", "DD-r²SCAN relaxation of the perfect supercell, and band edges in the primitive cell, in our DFT code (144 atoms): 24 s on one H200.", "HISS in our DFT code: both charges' relaxations, the points of both curves, and the searches for lower electronic states (143 atoms): 392 s on one H100.", "HISS relaxation of the perfect supercell, and band edges in the primitive cell, in our DFT code (144 atoms): 34 s on one H200.", "r²SCAN in our DFT code: both charges' relaxations, the points of both curves, and the searches for lower electronic states (143 atoms): 1,588 s on 32 vCPUs (AMD EPYC 9755).", "r²SCAN relaxation of the perfect supercell, and band edges in the primitive cell, in our DFT code (144 atoms): 17 s on 32 vCPUs (AMD EPYC)."]}